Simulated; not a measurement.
{"formula": "Ca2AuP", "space_group": "Fm-3m", "property": "relaxed structure and formation energy", "method": {"name": "r²SCAN", "program": "our DFT code", "known_error": "On compounds other than oxides and halides in our tests, it missed measured formation enthalpies by 0.06 eV per atom and volumes by 1.6% on average. Its competing phases and elements may have used any of our builds. Put on one zero, their energies agreed within 0.13 meV per atom in nine of ten, but about one magnetic run in fifty ended in another state."}, "notes": ["A learned potential took the relaxation's first steps, and DFT finished it. No distortion of lower symmetry was looked for, except any that an order of spins or orbitals brings, so the crystal may be unstable against one.", "The values with spin–orbit coupling rest on a further run, with no atom moved. All the others leave it out. In our tests on six compounds, our DFT code and VASP differed by 0.01 eV per atom on average in the coupling's effect on the formation energy.", "The hull is built from a list of measured and predicted phases of these elements, in the same method. Most of those were relaxed by a learned potential and then loosely by DFT, which in a few left the potential's cell as it was.", "In our tests the cohesive energies of 22 transition metals missed by 0.4 eV per atom on average, and a compound carries its elements' errors in proportion.", "The formation energy is relative to fcc Ca, fcc Au and black P (measured enthalpies usually start from red P or else from white P, which lies higher).", "With spin–orbit coupling a gap in r²SCAN is usually too narrow, so it needn't be nearer the real one than the gap without."], "caution": "Some of these results are doubtful; see the notes after them.", "structure": {"cell": {"a": 7.125}, "sites": [["Ca", "8c", 0.25, 0.25, 0.25], ["Au", "4a", 0, 0, 0], ["P", "4b", 0.5, 0.5, 0.5]], "relaxed_in": "r²SCAN", "before_relaxation": {"source": "a calculated one from the Alexandria database", "space_group": "Fm-3m", "cell": {"a": 7.167}, "sites": [["Ca", "8c", 0.25, 0.25, 0.25], ["Au", "4a", 0, 0, 0], ["P", "4b", 0.5, 0.5, 0.5]]}}, "values": {"formation_energy_eV_per_atom": -1.036, "energy_above_hull_meV_per_atom": 89, "cohesive_energy_eV_per_atom": 3.78, "band_gap_eV": 0.56, "gap_is_direct": false, "least_direct_gap_eV": 0.74, "density_g_per_cm3": 5.66, "volume_Å3_per_atom": 22.61, "magnetic_order": "none", "formation_energy_with_spin_orbit_eV_per_atom": -1.02, "band_gap_with_spin_orbit_eV": 0.31, "least_direct_gap_with_spin_orbit_eV": 0.31, "dimensions_of_bonding": 3, "is_polar": false, "nearest_neighbours_Å": {"Ca–Au": 3.09, "Ca–P": 3.09}, "neighbours": {"Ca": "4 Au at 3.09 Å, 4 P at 3.09 Å and 6 Ca at 3.56 Å [CaP₄ tetrahedron]", "Au": "8 Ca at 3.09 Å [cube]", "P": "8 Ca at 3.09 Å [PCa₈ cube]"}, "lowest_mixture_of_other_formulas": [{"formula": "Ca3Au5", "space_group": "P-62m", "share_of_atoms": 0.364, "formation_energy_eV_per_atom": -0.8, "structure_is_from": "Alexandria"}, {"formula": "Ca4P3", "space_group": "Pbam", "share_of_atoms": 0.318, "formation_energy_eV_per_atom": -1.341, "structure_is_by_analogy": true}, {"formula": "Ca8AuP5", "space_group": "I-4", "share_of_atoms": 0.318, "formation_energy_eV_per_atom": -1.28, "structure_is_by_analogy": true}], "energy_above_that_mixture_meV_per_atom": 89}, "notes_on_the_results": {"notes": ["With a gap as narrow as this crystal's, r²SCAN can put the wrong valley lowest, as it does in Ge.", "Through its 4 P, Ca shares edges with 6 Ca, and corners with 16 Ca (Ca–P–Ca 109 to 180°). That count leaves out Au.", "Another structure of this formula, one from Alexandria in space group P2_1/m, lies 68 meV per atom below the crystal. That structure has a formation energy of −1.104 eV per atom and 23.7 Å³ per atom, and is listed with 8 atoms in its primitive cell. On its own mesh of k-points, that structure's gap is 0.9 eV in r²SCAN (a full calculation, which looks between those k-points, may find it up to 1 eV narrower, or closed).", "The relaxed crystal is itself among the listed phases, one built by analogy.", "No moments survive from a start with parallel spins.", "The band gap is indirect, from L to a point near k = (0.41, 0.02, 0.01). The least direct gap lies at L. Here k is in the reciprocal axes of the conventional cell.", "At its size, the gap in r²SCAN is typically 20 to 40% too narrow, by our tests, and can be under half the real one."]}, "run_times": {"relaxation_and_ground_state": ["The learned potential PET-MAD, first guess at the structure, which DFT may not use (4 atoms): 10 s on 4 vCPUs (Intel Xeon).", "Our DFT code, r²SCAN single point, 4 runs (4 atoms): from 2 s (4×4×4 k-mesh) to 5 s (432 k-points) on 4 vCPUs (AMD EPYC), summing to 17 s.", "Our DFT code, r²SCAN relaxation (4 atoms, 6×6×6 k-mesh, 4 steps): 7 s on 4 vCPUs (AMD EPYC).", "Our DFT code, r²SCAN single point with band energies, 5 runs (4 atoms, 5×5×5 k-mesh): from 2 s (bands at 11 k-points) to 3 s (bands at 15 k-points) on 4 vCPUs (AMD EPYC), summing to 14 s.", "Our DFT code, r²SCAN+SOC single point with band energies, 2 runs (4 atoms, 4×4×4 k-mesh): 4 s (bands at 9 k-points) and 4 s (with a search for the band edges over many further k-points) on 4 vCPUs (AMD EPYC).", "Together these used 3.7 vCPU-minutes."]}}